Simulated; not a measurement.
{"formula": "Sc3Ga4Al2", "space_group": "C2/m", "property": "orbital make-up of the electronic states", "method": {"name": "r²SCAN, with Löwdin's projections of the states", "program": "our DFT code", "known_error": "In our tests on 61 crystals, our DFT code and VASP agreed within 0.05 eV on a centre and 1 point on a share nine times in ten, but another choice of orbitals often changes a share by 10 to 60% of itself, and typically moves a centre by 0.1 eV, or by 0.3 for an early metal's d and 0.7 for a metal's p."}, "notes": ["Our DFT code projects the states on free atoms' orbitals, made orthogonal by Löwdin's method, and our own script averages over energy, so counts and shares are approximate.", "A shell's centre is the mean energy of the middle 80% of its filled states, over all its element's atoms, and its marks are the means around their 10% and 90% points. Its count includes its share of the bonds, so a formally empty shell has one too.", "Energies are from the Fermi level, and states are counted down to −17 eV. A shell may have gaps between its marks, so its centre is a mean and needn't be a level. Weight in a distant band can pull a mark far out, and the centre too.", "Densities of states are of both spins, and are converged to about 5%, except beside narrow peaks and in dips. Those at the Fermi level are averaged over about 0.1 eV, so beside a steep edge they take in its tail.", "The rest of the states lies in shells that aren't named, such as most elements' outer s, or in no orbital, as between the atoms. Most metals' empty p shells aren't projected on, so their neighbours' counts and shares take in part of that weight.", "The d shell of Sc is wide enough to take in part of the neighbours' states, so its weight in the filled states and at the Fermi level can be too high."], "values": {"filled_shells": {"Sc 3d": {"electrons_per_atom": 2.0, "centre_eV": -1.89, "lower_mark_eV": -6.0, "upper_mark_eV": -0.3}, "Ga 4s": {"electrons_per_atom": 1.0, "centre_eV": -7.37, "lower_mark_eV": -9.7, "upper_mark_eV": -3.2}, "Ga 4p": {"electrons_per_atom": 2.4, "centre_eV": -3.4, "lower_mark_eV": -7.6, "upper_mark_eV": -0.9}, "Al 3p": {"electrons_per_atom": 2.2, "centre_eV": -3.72, "lower_mark_eV": -8.3, "upper_mark_eV": -1.1}}, "states_at_the_fermi_level_per_eV_per_atom": 0.35, "mean_states_per_eV_per_atom_in_ranges_from_the_fermi_level": {"−1.5 to 0 eV": 0.43, "−0.3 to 0 eV": 0.42, "0 to 0.3 eV": 0.31, "0 to 1.5 eV": 0.46}, "shares_at_the_fermi_level_percent": {"Sc 3d": 61, "Ga 4p": 22, "Al 3p": 8, "Ga 4s": 4, "the rest": 5}, "states_at_the_fermi_level_per_eV_per_atom_of_its_element": {"Sc 3d": 0.64, "Ga 4s": 0.031, "Ga 4p": 0.17, "Al 3p": 0.13}}, "structure": {"cell": {"a": 9.977, "b": 4.313, "c": 8.18, "beta": 115.31}, "sites": [["Sc", "2a", 0, 0, 0], ["Sc", "4i", 0.3365, 0, 0.3303], ["Ga", "4i", 0.0688, 0, 0.4032], ["Ga", "4i", 0.2945, 0, 0.9613], ["Al", "4i", 0.3865, 0, 0.7198]], "relaxed_in": "r²SCAN", "starting_structure": "a calculated one from the Alexandria database"}, "ground_state": {"method": "r²SCAN", "program": "our DFT code", "energy_above_hull_meV_per_atom": 10, "magnetic_order": "none"}, "notes_on_the_results": {"notes": ["Within 1.5 eV of the Fermi level the density of states, per eV and atom and averaged over about 0.1 eV, is highest (0.97) at the upper end of that range. Within 1.5 eV of the Fermi level it is lowest (0.23) at +0.35 eV."]}, "run_times": {"this_property": ["Our DFT code, r²SCAN single point with density of states (9 atoms, 10×10×10 k-mesh, 18×18×18 k-mesh for the density of states): 61 s on 16 vCPUs (AMD EPYC)."]}}